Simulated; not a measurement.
{"formula": "Ac2MgCoO6", "space_group": "Fm-3m", "property": "altermagnetism and spin splitting", "method": {"name": "r²SCAN+U (U = 2.3 eV on Co)", "program": "dft", "known_error": "Its classing of a given order agreed with a second analysis for all 137 antiferromagnets in our tests, so it is as sure as the calculated order and structure."}, "notes": ["These values belong to the calculated collinear order, which may well not be the real one, and another order would have others.", "In the calculated order, spins are opposed in half of the Co–Co pairs at 5.53 Å and in all at 7.83 Å. The real crystal's pattern can be another.", "The values leave out spin–orbit coupling.", "The remaining notes are on the crystal's structure and ground state.", "In our tests on oxides, the gap in r²SCAN with a U missed measured ones by 0.5 eV on average, and was about as often too wide as too narrow.", "With spin–orbit coupling a gap in r²SCAN+U is usually too narrow, so it needn't be nearer the real one than the gap without.", "r²SCAN+U can choose the wrong magnetic order, or give one to a crystal that really has none."], "structure": {"cell": {"a": 7.825}, "sites": [["Mg", "4a", 0, 0, 0], ["Co", "4b", 0.5, 0.5, 0.5], ["Ac", "8c", 0.25, 0.25, 0.25], ["O", "24e", 0.2597, 0, 0]], "relaxed_in": "r²SCAN+U (U = 2.3 eV on Co)", "starting_structure": "a calculated one from the Alexandria database"}, "values": {"is_altermagnet": false, "largest_spin_moment_within_a_sphere_μB": 0.98}, "ground_state": {"method": "r²SCAN+U", "program": "dft", "energy_above_hull_meV_per_atom": 0, "magnetic_order": "antiferromagnetic"}, "notes_on_the_results": {"notes": ["It isn't an altermagnet, since a translation takes one spin's atoms to the other's, which makes the two spins' bands the same at every k-point. None of the orders that were searched is one."]}}